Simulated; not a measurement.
{"formula": "Ba2PdSn2", "space_group": "C2/m", "property": "electric field gradients and quadrupole couplings", "method": {"name": "r²SCAN", "program": "our DFT code", "known_error": "In our tests on 74 crystals, 83 quadrupole couplings of various elements lay typically 10% from the measured ones, and within 25% four times in five, though small ones can be far off."}, "notes": ["The gradients are for atoms at rest. Vzz is the tensor's principal value of largest size. A coupling is the size of eQVzz/h, for the isotope's tabulated quadrupole moment Q (Stone, IAEA, INDC(NDS)-0833, 2021). A site's number counts its element's sites in the structure's order.", "Spin–orbit coupling is left out, which can move the gradients at and beside Sn. In our tests it moved some heavy elements' by next to nothing, and Bi's in Bi₂Se₃ by over half.", "The gradient at Pd is what is left of large parts that cancel. In our repeats of gradients over 0.3 × 10²¹ V/m² that passed our other checks, our DFT code's and VASP's sizes differed by over a quarter at 3 of 36 sites of Pd and 12 of 55 of Pt."], "caution": "Some of these results are doubtful; see the notes after them.", "structure": {"cell": {"a": 12.444, "b": 4.714, "c": 11.988, "beta": 110.17}, "sites": [["Ba", "4i", 0.0305, 0, 0.1688], ["Ba", "4i", 0.1838, 0, 0.6162], ["Pd", "4i", 0.3374, 0, 0.1749], ["Sn", "4i", 0.2842, 0, 0.9349], ["Sn", "4i", 0.4767, 0, 0.6119]], "relaxed_in": "r²SCAN", "starting_structure": "a calculated one from the Alexandria database"}, "values": {"sites": {"Ba1": {"Vzz_1e21_V_per_m2": 10.4, "asymmetry": 0.08, "Vzz_axis": "at 85° to its shortest bond (to Pd)", "isotope": "137Ba", "quadrupole_coupling_size_MHz": 59.3, "highest_NQR_line_MHz": 29.7}, "Ba2": {"Vzz_1e21_V_per_m2": 2.13, "asymmetry": 0.77, "Vzz_axis": "along b", "isotope": "137Ba", "quadrupole_coupling_size_MHz": 12.2, "highest_NQR_line_MHz": 6.67}, "Pd": {"Vzz_1e21_V_per_m2": -10.1, "asymmetry": 0.94, "isotope": "105Pd", "quadrupole_coupling_size_MHz": 161, "highest_NQR_line_MHz": 43.1}, "Sn1": {"Vzz_1e21_V_per_m2": -9.86, "asymmetry": 0.85}, "Sn2": {"Vzz_1e21_V_per_m2": 11.2, "asymmetry": 0.62}}}, "ground_state": {"method": "r²SCAN", "program": "our DFT code", "energy_above_hull_meV_per_atom": 81, "magnetic_order": "none"}, "notes_on_the_results": {"notes": ["At Pd, Sn1 and Sn2, a coarser mesh of k-points may change the gradient by up to a quarter, or by 0.04 × 10²¹ V/m² where it is small.", "Where the asymmetry is near 1, Vzz's sign and axis say little."]}, "run_times": {"this_property": ["Our DFT code, r²SCAN single point with electric field gradients, 2 runs (10 atoms): 30 s (675 k-points) and 39 s (1,152 k-points) on 16 vCPUs (AMD EPYC)."]}}